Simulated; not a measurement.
{"film": "amorphous In–Ga–Zn oxide (In:Ga:Zn = 2:1:3)", "defect": "one added H", "method": "Plane-wave PAW DFT in VASP 6.6.1, with the potentials In_d, Ga_d_GW, Zn, O and H, at 450 eV, in a periodic amorphous cell of about 72 metal atoms, made self-consistent at the one k-point (¼, ¼, ¼). Each run begins with a rough one in PBEsol, which in a charged cell gives a BRMIX warning, as it starts from neutral atoms. Every run is a single point at a structure that r²SCAN relaxed in our DFT code, in a cell that a learned potential had quenched. A defect's structure is a minimum from a search about one site. It needn't be the lowest there, nor its charge the stable one. The cell has one defect for about 100 O, and a uniform background cancels any charge. Its O are matched to the perfect film's by the least movement, which also names any vacant site, and a distance from the defect is from the nearest of that site and its H. r²SCAN and LAK are meta-GGAs, and HSE06 is a screened hybrid. A shift is a core electron's binding energy, as XPS sees it, less its element's mean in the perfect cell. An initial-state shift has no hole, and is that of the depth of r²SCAN's 1s level, for the metals too. A shift with the hole comes from the cost in total energy of taking an electron from one atom's O 1s, In 3d, Ga 2p or Zn 2p shell and out of the cell, while the valence electrons relax, without spin, and the atoms and the other core electrons are held. That cost less the 1s level's depth is set against its mean over eight O, or two atoms of that metal, drawn at random from the perfect cell, and the difference is added to the initial-state shift. A defect's cell is aligned with the perfect one on the levels of the half of the atoms that lie furthest from the defect. The atoms described are any hydroxyl's O, the nearest metal to any H on metal and, where electrons are trapped, the nearby metal or pair of metals whose spheres gain most s electrons in r²SCAN. Beside an H, those must also match the metals that hold the electrons in our DFT code. If that leaves no O or no metal, the most changed one is added, which is that within 4 Å whose 1s level the defect moves most, up or down. In, Ga and Zn count as bonded to O within 2.65, 2.35 and 2.5 Å, and to H within 2.45, 2.2 and 2.25, and H to O within 1.3.", "film's_making": "The film is modelled by 7 cubic, periodic and stoichiometric cells of 162 atoms, with no surface and no hydrogen of their own. A learned potential cooled each from a melt, at 10 K/ps from 1,900 to 700 K, at no pressure. 3 more of this film's cells were dropped for beginning to crystallise. r²SCAN relaxed the cells to zero pressure, though a cube keeps a shear stress of about 1 GPa, and aged them: it put a vacancy (neutral, and +2) or a proton at each O, or a hydride beside each metal atom, relaxed, undid that and relaxed again, and kept any form that was over 0.04 eV lower with no O–O or metal–metal bond. A wider search can still find lower ones. A sputtered or ALD film isn't made so, and its structure may differ.", "known_errors": "An initial-state shift can have the wrong sign beside a defect: in our first 450 or so defects, r²SCAN's hole added 0.4 to 1.0 eV at a hydroxyl, and took 0.3 to 1.0 eV from a metal with trapped electrons, 0.2 ± 0.1 from a hydride's metal and 0.1 ± 0.2 from an O beside a vacancy. Beside a charged defect that was alone, with no free carriers, the shifts would be roughly 0.2 eV higher for each positive charge and lower for each negative one, which can be 100% of them, and that isn't added. The few drawn atoms leave the zero of the shifts with a hole unsure by about 0.04 eV, or 8% of a shift of 0.5 eV. In five defects' cells, a cutoff of 600 eV or four k-points moved r²SCAN's shifts by at most 0.01 eV, or 2% of their mean size. Between gases, such shifts were within about 5% of those of PySCF with all electrons, though each metal had only two or three gases. No larger cell was tried, and no second code has repeated a film.", "lab_check": "Against hydroxyls' measured O 1s shifts in eight crystalline hydroxides and oxyhydroxides, r²SCAN's were 14% (0.16 eV) off on average, mostly too small, which passes our bar of 25%. LAK's and HSE06's were 12% off. In amorphous InGaZnO₄, ZnGa₂O₄ and ZnAl₂O₄, seven separations of O 1s from a metal's line, less the same in that metal's own oxide, were 92% (0.23 eV) off in r²SCAN, which misses that bar, though the sources themselves scatter by 0.1 to 0.3 eV. The shifts of metal–metal bonds in GaSe and InSe had the right sign and were 33% too small, but are too few for a test. No shift at a vacancy or a hydride was checked.", "series": "XPS shifts: added H atoms in amorphous In–Ga–Zn oxide (In:Ga:Zn = 2:1:3)", "cell": {"name": "cell 2, site 127", "atoms_with_no_defect": "In24 Ga12 Zn36 O90", "side_Å": 12.63, "film's_density_g/cm³": 6.06}, "charge": "−1", "hydrogen_is": "a hydroxyl", "atoms_within_4_Å_of_the_defect_or_described_below,_by_their_numbers_in_this_cell,_xyz_in_Å": "H 162: 0.00 0.00 0.00; O 104: 0.01 0.84 -0.50; O 130: -0.58 -1.23 1.88; Zn 40: 1.59 1.76 0.33; O 101: 1.49 -1.99 -0.19; Zn 56: -1.47 2.06 0.39; O 135: -0.83 -1.51 -2.05; O 141: 1.97 0.41 1.77; In 6: 0.25 0.10 -2.70; In 0: -0.38 -2.71 -0.07; Zn 44: 0.27 0.38 2.77; O 124: -2.69 0.60 1.13; Zn 71: -2.52 -1.31 1.50; In 19: 2.58 -1.65 1.58; O 127: -2.47 -2.40 -0.17; Ga 27: -2.67 -1.69 -1.88; O 109: 2.35 -0.27 -2.84; O 122: -0.89 1.89 3.08; O 125: 3.00 2.01 -0.92; O 147: -2.52 2.41 -1.42; O 142: -0.07 2.06 -3.23; In 18: -0.18 4.50 0.17", "about_this_form": ["In r²SCAN this form's highest filled level lies over the conduction edge or within 0.3 eV of it, so in a larger cell the band may take its electrons.", "Its H is bonded as at charge +1, and metals nearby trap the two further electrons. Except in Ga-rich films with no In, such forms nearly always lie over their site's form at +1 in HSE06, even with the Fermi level at the conduction edge.", "The film doesn't go back once this defect is undone, so its changes include a lasting rearrangement."], "atoms": [{"line": "O 1s of atom 104", "is": "a hydroxyl's O", "neighbours_(and_how_many_O_each_metal_has)": "Zn at 2.01 Å (4 O), Zn at 2.12 Å (4 O), In at 2.34 Å (5 O); H at 0.972 Å", "from_the_defect_Å": 0.97, "in_the_perfect_film": "Zn at 1.84 Å (4 O), Zn at 1.88 Å (4 O), In at 2.09 Å (5 O)", "moved_from_there_Å": 2.08, "initial-state_shift_in_r²SCAN_eV": 0.84, "of_which_the_change_from_the_perfect_film_eV": 0.94, "shift_with_the_hole_eV": {"r²SCAN": 1.37, "LAK": 1.48, "HSE06": 1.36}}, {"line": "In 3d of atom 18", "is": "a metal with a share of the trapped electrons", "neighbours": "O at 2.15, 2.31, 2.35 and 2.40 Å; nearest metal Zn at 2.76 Å", "from_the_defect_Å": 4.5, "in_the_perfect_film": "O at 2.09, 2.10, 2.17, 2.18 and 2.18 Å; nearest metal Zn at 3.14 Å", "moved_from_there_Å": 0.32, "s_electrons_gained_in_r²SCAN": 0.21, "initial-state_shift_in_r²SCAN_eV": 0.03, "of_which_the_change_from_the_perfect_film_eV": 0.1, "shift_with_the_hole_eV": {"r²SCAN": -0.61, "LAK": -0.62, "HSE06": -0.71}}], "other_atoms_within_4_Å": {"columns": "the atom (and its neighbours), its distance from the defect in Å, its initial-state shift in r²SCAN, and the change in that from the perfect film, in eV", "rows": ["O 130 (In2Zn2) 2.32 -0.26 -0.21", "Zn 40 (4 O) 2.40 0.08 0.17", "O 101 (In3, was In4) 2.49 -0.47 -0.54", "Zn 56 (4 O) 2.56 0.52 0.20", "O 135 (In2Ga) 2.68 -0.27 -0.40", "O 141 (InZn3) 2.68 -0.10 -0.16", "In 6 (5 O, was 4 O) 2.72 0.31 -0.08", "In 0 (6 O) 2.73 -0.29 -0.05", "Zn 44 (4 O) 2.81 0.01 -0.19", "O 124 (InZn3) 2.98 -0.08 -0.37", "Zn 71 (4 O) 3.21 0.07 -0.20", "In 19 (6 O) 3.44 -0.13 -0.20", "O 127 (InGaZn2) 3.45 -0.05 0.03", "Ga 27 (4 O) 3.68 0.04 -0.09", "O 109 (In2Zn2) 3.69 0.22 -0.14", "O 122 (In2Zn, was In3Zn) 3.72 -0.36 -0.32", "O 125 (InZn2) 3.72 -0.85 -0.01", "O 147 (InGaZn2) 3.76 0.46 -0.17", "O 142 (InGaZn) 3.83 0.12 -0.07"]}, "initial-state_shifts_in_r²SCAN_of_the_cell's_89_O_other_than_a_hydroxyl's": {"mean_change_from_the_perfect_film_of_the_11_within_4_Å_eV": -0.21, "greatest_eV": {"here": 0.79, "at_the_same_sites_in_the_perfect_film": 0.79}, "number_over_+0.8_eV": {"here": 0, "at_the_same_sites_in_the_perfect_film": 0}}, "rough_addition_to_the_shifts_beside_the_defect_if_it_were_alone,_with_no_background_or_free_carriers,_as_a_point_charge_in_the_film's_calculated_static_permittivity_eV": -0.19, "mean_seconds_for_one_hole_on_16_vCPUs,_with_the_last_two_starting_from_r²SCAN's_orbitals": {"the start in PBEsol": 228, "r²SCAN": 382, "LAK": 482, "HSE06": 2396}, "run_times": ["r²SCAN ground state, with core levels and field gradients, in VASP, 2 runs (162 to 163 atoms): 698 to 1,687 s each on 16 vCPUs (AMD EPYC, Intel Xeon).", "single points with a core hole in r²SCAN, then LAK, then HSE06, in VASP, 2 runs (163 atoms): 3,002 to 3,977 s each on 16 vCPUs (AMD EPYC, Intel Xeon).", "LAK ground state, with core levels and field gradients, in VASP (163 atoms): 921 s on 16 vCPUs (AMD EPYC).", "HSE06 ground state, with core levels and field gradients, in VASP (163 atoms): 2,932 s on 16 vCPUs (AMD EPYC)."]}